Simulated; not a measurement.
{"formula": "HfOsIrGa", "space_group": "F-43m", "property": "refractive index and optical absorption", "method": {"name": "r²SCAN by independent particles, moved to HSE06's gap, without excitons, local fields, phonons or spin–orbit coupling", "program": "dft"}, "notes": ["The remaining notes are on the crystal's structure and ground state.", "In an intermetallic compound, boride, carbide or silicide of a transition metal, the gap in r²SCAN can be too wide as well as too narrow."], "caution": "Some of these results are doubtful; see the notes after them.", "structure": {"cell": {"a": 6.277}, "sites": [["Hf", "4a", 0, 0, 0], ["Os", "4c", 0.25, 0.25, 0.25], ["Ir", "4d", 0.75, 0.75, 0.75], ["Ga", "4b", 0.5, 0.5, 0.5]], "relaxed_in": "r²SCAN", "starting_structure": "a calculated one from the Alexandria database"}, "values": {"refractive_index_at_589_nm": null, "onset_of_direct_absorption_at_1_per_μm_eV": null}, "ground_state": {"method": "r²SCAN", "program": "dft", "energy_above_hull_meV_per_atom": 25, "magnetic_order": "none"}, "notes_on_the_results": {"notes": ["The unshifted direct gap is under 0.15 eV. The dipoles grow as one over that gap, and a shift doesn't shrink them, so the absorption near the edge can be far too high. So none of the figures in these notes is given as a value.", "Optical spectrum by independent particles, in the DFT code with r²SCAN, without excitons, local fields, phonons or spin–orbit coupling. Every transition is moved up by 0.40 eV, which makes the least direct gap 0.53 eV, as in HSE06. The band gap in HSE06 is 0.51 eV, and without phonons nothing is absorbed between the two.", "The transition across r²SCAN's least direct gap, at Γ, is allowed: its Kane energy 2|p|²/m is 4.15 eV, as a mean over polarisations. Both ends of the gap are degenerate there, and the Kane energy is for one state at one end, summed over those at the other. If their numbers differ, that one state is at the end with fewer.", "Averaged over polarisations, absorption reaches 1 per μm (10⁴ cm⁻¹) at 0.53 eV, which is 0.02 eV above the band gap of 0.51 eV, and 10 per μm at 1.31 eV. At 589 nm (2.10 eV) it is 44 per μm.", "Up to 8 eV, the mean ε₂, smoothed by 0.1 eV, has peaks of 11 at 0.7 eV, 31 at 2.7 eV and 20 at 3.9 eV.", "With the ions held, the mean permittivity is 28.91 in the static limit, for a long-wave index of 5.38. At 589 nm the refractive index is 5.62. That photon's energy lies above the direct gap, so the index there is the real part of a complex one, and can change fast with the wavelength. The index doesn't rise from 656 nm to 486, where it is 5.97 and 5.23, so it has no Abbe number.", "Sunlight (AM1.5G) offers 66.4 mA/cm² above the band gap of 0.51 eV, of which a film 500 nm thick on a mirror, with no reflection at its front, absorbs 65.6. With only the radiative loss of a perfect absorber with that gap, the film's efficiency would be 15.2%.", "The shift exceeds the gap that it corrects, so the strength of the absorption near the edge is uncertain.", "The remaining notes are on the crystal's structure and ground state.", "Spin–orbit coupling takes the ground state's density of states at the Fermi level from 0.00 to 0.05 per eV per atom."], "on_the_method": {"known_error": "Our tests don't cover a spectrum that fails its checks."}}, "run_times": {"this_property": ["HSE06 single point with band energies, 2 runs (4 atoms, 6×6×6 k-mesh): 12 s (bands at 1 k-point) and 21 s (bands at 2 k-points) on 16 vCPUs (Intel Xeon).", "r²SCAN single point with independent-particle optics (4 atoms, 1,024 k-points, 65 bands, k·p interpolation between the k-points): 30 s on 4 vCPUs (Intel Xeon).", "r²SCAN single point with independent-particle optics (4 atoms, 1,024 k-points, 1 k-point for the optics, 21 empty bands): 15 s on 4 vCPUs (Intel Xeon).", "Together these used 12 vCPU-minutes."]}}